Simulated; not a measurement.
{"formula": "Rh2FeSn", "space_group": "I4/mmm", "property": "relaxed structure and ground state", "method": {"name": "rVV10", "program": "VASP 6.6.1", "in_general": "The crystal is relaxed with density functional theory in VASP, a plane-wave PAW code, using rVV10, a nonlocal van der Waals functional, with spin. DFT starts from a learned potential's guess (PET-MAD or PET-OMat) where that lies near the starting structure, and from the starting structure too where the guess goes far. A few collinear magnetic orders are tried wherever a moment survives, and the relaxation keeps the starting symmetry unless such an order lowers it. All this is at 0 K, for perfectly ordered crystals, without zero-point energy, spin–orbit coupling or a Hubbard U. VASP gives the energies, forces and stresses, and our own optimiser moves the atoms and the cell, with the stress corrected for the finite cutoff.", "caveats": ["This functional's exchange is a GGA's, which makes a magnetic insulator's gap far too narrow, or closes it. In our test rev-vdW-DF2 gave NiCl₂ 1.0 eV, where HSE06 gave 4.2."]}, "notes": ["This functional's exchange is a GGA's, which makes a magnetic insulator's gap far too narrow, or closes it. In our test rev-vdW-DF2 gave NiCl₂ 1.0 eV, where HSE06 gave 4.2."], "structure": {"cell": {"a": 4.176, "c": 7.143}, "sites": [["Rh", "4d", 0, 0.5, 0.25], ["Fe", "2a", 0, 0, 0], ["Sn", "2b", 0, 0, 0.5]], "relaxed_in": "rVV10", "starting_structure": "a calculated one from the Materials Project", "before_relaxation": {"space_group": "I4/mmm", "cell": {"a": 4.131, "c": 7.022}, "sites": [["Rh", "4d", 0, 0.5, 0.25], ["Fe", "2a", 0, 0, 0], ["Sn", "2b", 0, 0, 0.5]]}}, "values": {"volume_Å3_per_atom": 15.57, "density_g_per_cm3": 10.14, "formation_energy_eV_per_atom": -0.232, "band_gap_eV": 0.0, "magnetic_order": "ferromagnetic", "net_spin_moment_μB_per_formula_unit": 3.91, "largest_atomic_spin_moment_μB": 3.11}, "notes_on_the_results": {"notes": ["Relaxed Rh₂FeSn: space group I4/mmm, 4 atoms in the primitive cell, 15.57 Å³ per atom, 10.14 g/cm³", "Neighbours: Rh has 4 Fe at 2.75 Å, 4 Sn at 2.75 Å and 4 Rh at 2.95 Å [cuboctahedron]. Fe has 8 Rh at 2.75 Å and 4 Sn at 2.95 Å [cuboctahedron]. Sn has 8 Rh at 2.75 Å and 4 Fe at 2.95 Å [cuboctahedron].", "Formation energy: −0.232 eV per atom, from fcc Rh (space group Fm-3m), ferromagnetic bcc Fe (space group Im-3m) and grey Sn (space group Fd-3m).", "Magnetism: ferromagnetic, with a net moment of 3.91 μB per formula unit (μ₀M = 0.732 T). The moments within atomic spheres, whose radii are about 0.4 of each atom's shortest bond and so grow with it, are Rh 0.42, Fe 3.11 μB.", "This is the lowest state found from eight collinear starts. On the structure relaxed from parallel spins, rougher runs with fewer k-points give the states these energies in meV per Fe, by the share of Fe–Fe pairs that are opposed: parallel, 0; half at 4.18 Å, 1/4 at 4.63 Å and none at 7.13 Å, +52; all at 4.18 Å, half at 4.63 Å and all at 7.13 Å, +62; all at 4.18 Å, half at 4.63 Å and none at 7.13 Å, +72. With each relaxed and with the full k-points, the best other state of short period lies 86 meV per Fe higher. An order that turns over less often, as with two layers up and two down, or unevenly, as with one spin in four, lies closer to parallel spins, at +52 meV per Fe in the rougher runs, but isn't counted as the best other state. At least one more order whose period is longer than the shortest in its direction lies closer too, and isn't counted either. The list leaves out further states, from +109 up.", "Band gap (rVV10): none, so it is a metal. The density of states at the Fermi level, averaged over about 0.1 eV, is 0.58 per eV per atom. Its spin polarisation is 49%, in favour of the minority spin."]}, "run_times": {"this_calculation": ["VASP, rVV10 single point, 11 runs: from 31 s (4 atoms, 432 k-points, light settings) to 18 min (8 atoms, 392 k-points, spin-polarised) on 16 vCPUs, summing to 55 min.", "VASP, rVV10 single point, 2 runs (16 atoms, 128 k-points, spin-polarised, light settings): 6.8 to 8.1 min each on 32 vCPUs (AMD EPYC).", "The learned potential PET-OMat, finite-difference Hessian to precondition DFT's relaxation, 3 runs: from 9 s (8 atoms) to 11 s (4 atoms) on 4 vCPUs (AMD EPYC), summing to 31 s.", "VASP, rVV10 relaxation, 4 runs (spin-polarised, 3 steps): from 2.6 min (4 atoms, 7×7×7 k-mesh) to 25 min (8 atoms, 150 k-points) on 16 vCPUs, summing to 45 min.", "VASP, rVV10 single point with band energies (4 atoms, 2,025 k-points, bands at 199 k-points, spin-polarised): 3.4 min on 16 vCPUs (AMD EPYC).", "Together these used 36 vCPU-hours."]}}